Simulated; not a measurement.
{"formula": "K2CdU2Se6", "space_group": "C2/m", "property": "band gap", "method": {"name": "HSE06, without phonons or spin–orbit coupling", "program": "dft", "known_error": "We have no test on such magnets, and in our tests on four magnetic dioxides of actinides HSE06 missed the measured gap by 0.3 eV on average."}, "notes": ["The least direct gap is taken within one spin.", "HSE06's band edges were sought on its k-mesh, at points where the ground state's bands lie at or near their edges, and where its own levels pointed to a narrower gap. So a place that symmetry doesn't fix is usually taken from those bands, and is only rough.", "HSE06 with spin–orbit coupling isn't set up here for magnets.", "Spin–orbit coupling, which is left out, splits a partly filled f shell, and may change this gap markedly.", "Coordinates of k are in the reciprocal axes of the conventional cell.", "The remaining notes are on the crystal's structure and ground state.", "A partly filled 5f shell has several states in r²SCAN, and a calculation can end in one that is up to 0.1 eV per atom above the lowest, with another gap and another ranking of the magnetic orders.", "The ground state's moments on uranium are the spins alone, without the orbital moments that spin–orbit coupling brings. The real moments on uranium, and their order, may be quite different, or they may vanish.", "r²SCAN puts the filled 5f levels of uranium too high and the empty ones too low, which can close a gap, and then makes its magnetic order unreliable.", "The ground state's two gaps alone don't show whether spin–orbit coupling has inverted the bands.", "r²SCAN+rVV10 can give a metal moments that are too large, or that the real one lacks, and can choose the wrong order."], "caution": "Some of these results are doubtful; see the notes after them.", "structure": {"cell": {"a": 7.096, "b": 12.392, "c": 8.056, "beta": 106.46}, "sites": [["K", "4g", 0, 0.162, 0], ["Cd", "2c", 0, 0, 0.5], ["U", "4h", 0, 0.3339, 0.5], ["Se", "4i", 0.2711, 0, 0.2963], ["Se", "8j", 0.2372, 0.1714, 0.706]], "relaxed_in": "r²SCAN+rVV10", "starting_structure": "a calculated one from the Alexandria database"}, "values": {"band_gap_eV": 2.2, "gap_type": "indirect", "valence_top_at": "zone-boundary point k = (0.5, 0.5, −0.5)", "conduction_bottom_at": "near k = (0.3, 1, −0.21)", "least_direct_gap_eV": 2.26, "least_direct_gap_at": "zone-boundary point k = (0, 1, 0)", "band_gap_with_spin_orbit_eV": null}, "ground_state": {"method": "r²SCAN+rVV10", "program": "dft", "energy_above_hull_meV_per_atom": 27, "band_gap_eV": 0.0, "band_gap_with_spin_orbit_eV": 0.1, "magnetic_order": "ferromagnetic", "kind_of_order_is_decided_in_this_method": false}, "notes_on_the_results": {"notes": ["Both edges belong to the majority spin.", "HSE06's state is the lower of two that were found with the d or f orbitals filled differently, by 53 meV per atom.", "The structure was relaxed as a metal's, since r²SCAN+rVV10 leaves it no gap.", "The remaining notes are on the crystal's structure and ground state.", "The magnetic order is undecided, since the lowest states are too close to rank with confidence."]}, "run_times": {"this_property": ["HSE06 single point with band energies (11 atoms, 48 k-points, bands at 14 k-points, spin-polarised): 18 min on 16 vCPUs (Intel Xeon).", "HSE06 single point with band energies (11 atoms, 48 k-points, bands at 14 k-points, spin-polarised): 41 min on 32 vCPUs (Intel Xeon).", "PBEsol+U single point, 2 runs (11 atoms, 8 k-points, spin-polarised): 25 to 64 s each on 4 vCPUs (Intel Xeon).", "PBEsol+U search for the lowest filling of the orbitals (11 atoms, 8 k-points, spin-polarised, light settings): 7.0 min on 4 vCPUs (Intel Xeon).", "Together these used 27 vCPU-hours."]}}